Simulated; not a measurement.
{"property": "core-level binding energies and their shifts (XPS)", "surface": "hydroxylated α-Al₂O₃(0001), with 5.1 terminal OH and 5.1 bridging OH per nm²", "species": "pyridine (pyridine), adsorbed whole. Its N is bonded to 1 Al of the surface. Within the slab 1 O–H bond opened and 1 O–H bond formed.", "structure_from": "r²SCAN+rVV10 in our DFT code relaxed it, after a search with a learned potential. It's the lowest structure found in which the adsorbate stays whole, and its reactions, which may lead lower, weren't searched for. In that functional it lies at -1.43 eV from the clean slab and the free adsorbate.", "series": ["Core levels after adsorption of pyridine on α-Al₂O₃(0001), changing how the surface is ended"], "slab": "The slab was cut from the bulk crystal, with 4 Al–O₃–Al layers, of which the lowest is held. Water was split on it, at places that were sought with the learned potential PET-MAD and ranked in r²SCAN+rVV10. Its back has the same ending, which is held too. Here its cell has 33 H, 98 O, 56 Al, 5 C and N in all, on 1.37 nm², which makes 0.73 of the added species per nm².", "definition": "A binding energy is the energy that takes one electron out of that atom's core shell, with the other electrons relaxed and the nuclei held, as in the main line of an X-ray photoelectron spectrum (XPS). It counts from the clean face's vacuum level, with the substrate's own lines held where they are on the clean face, as spectra are aligned in practice. A measured spectrum counts from the sample's Fermi level, and so lies several eV lower, so it's the distances between the lines here, the substrate's included, that compare with one. A shift is this line less the other, so that a positive one is a higher binding energy. Its initial-state part is the change in the depth of the shell's Kohn–Sham level without a hole, and its final-state part is the rest, which is negative where the hole is better screened. Satellites, multiplets and vibrations are left out.", "method": "Plane-wave PAW DFT in VASP 6.6.1, in r²SCAN, HSE06 and PBEsol, all on that one structure, with a cutoff of 450 eV, real-space projectors, Gaussian smearing of 0.05 eV, the Γ point, and the Coulomb kernel cut off across the vacuum. The PAW files are H, O, Al_GW, C and N_GW. Each energy is the difference of two self-consistent total energies, with and without the hole (ΔSCF). The hole is spherical and has no spin, and the rest of the core is frozen. The runs have no spin. The electron leaves the slab. Our own classical correction turns the thin slab, with a hole in every cell, into a thick solid with one hole. It treats the hole as a charge in a layered dielectric (after Komsa and Pasquarello, Phys. Rev. Lett. 110, 095505, 2013), whose permittivity is the slab's own answer to a field in r²SCAN. With a hole the bands' fillings are held, with few or no empty bands, so VASP's warnings of too few bands and of their order are expected. The energy is minimised until a step gains under 3 meV, or for at most 16 steps (twice, if those still gain over 30), in PBEsol from the ground state's orbitals, and then in each other functional from the last one's. That aims at the state which grows out of the ground state, though where the hole pulls an empty level down, electrons can drift into it. Charges are Bader's, from critic2, and count the hole's own. They're only a rough guide to a shift, since a hole makes its atom's basin swell, and the border between two atoms of one element moves easily. So a species' gain of Bader electrons overstates what the hole draws from the slab, most of all where its atom is bonded to the surface. A bond here is a distance within about 0.4 Å of the sum of two covalent radii.", "scale": "The calculation gives only differences, so each functional is made to match one measured line of each element, which no shift depends on: N 1s at 405.52 eV in NH3 gas (as given by Jana and Herbert, 2023); C 1s at 290.84 eV in CH4 gas (as given by Wang and Chong, 2025); Al 2p3/2 at 72.7 eV from the Fermi level in aluminium (as given by Preobrajenski et al., 2021), with HSE06 made to match r²SCAN on AlCl3 gas instead; O 1s at 539.9 eV in H2O gas (as given by Ozaki et al., 2016). ", "known_errors": "Our lab check was on OH, water and small molecules on oxides, half of them on TiO₂. r²SCAN missed 14 measured shifts between two lines of one element in one sample by 0.30 eV on average, or 11% of their mean size (HSE06 by 0.31 eV and PBEsol by 0.29 eV), and by 1.1 at most, and had the right sign in 14 of the 14 of 0.2 eV or more. It missed 4 distances between lines of unlike elements by 0.34 eV on average, or 0.16% (HSE06 by 0.26 eV and PBEsol by 0.53 eV), and by 0.5 at most. That met our own marks. The scale of Al is set in a metallic crystal, and carries over to other materials less well. On such scales r²SCAN's binding energies of gases were off from measurements by -0.1 to +0.1 eV for Sn, -1.2 to -0.3 eV for Ti, -1.1 to -0.3 eV for Cr, +0.3 to +0.4 eV for Fe and +0.2 to +0.9 eV for Co (at most 0.3%), and no other element was tested. A distance between such a line and another element's has that error too, and shifts between like compounds should be surer. On the molecules by which we chose the PAW files, r²SCAN's shifts differed on average from those of all-electron PySCF, whose whole core relaxes, by 0.04 eV for N (1%; 8 molecules; 0.02 eV in the final-state part alone), 0.05 eV for C (1%; 10 molecules; 0.03 eV in the final-state part alone), 0.15 eV for Al (6%; 6 molecules; 0.09 eV in the final-state part alone) and 0.03 eV for O (2%; 8 molecules; 0.05 eV in the final-state part alone). In tests on a few insulators and semiconductors, a line moved by 0.03 eV on average and 0.16 at most with the holes twice as far apart, at the same coverage (21 holes, in PBEsol); by 0.03 eV on average and 0.10 at most with a thicker slab (9 holes, in PBEsol); by 0.01 eV on average and 0.08 at most with a finer k-mesh (15 holes, in PBEsol); by 0.03 eV on average and 0.13 at most with a cutoff of 600 eV and exact projectors (9 holes, in r²SCAN). Between our thin slabs of one compound, the distance of the substrate's own lines from each other varies by up to about 0.4 eV (0.7 in SrTiO₃). No shift of a surface species from a free molecule was checked against measurements, and such a one also has the error of the face's vacuum level. The lines are for this coverage, and include the field of the species in the other cells. In three PBEsol tests outside metals, a quarter of the coverage moved a line by 0.14 to 0.37 eV, or 14 to 27% of the species' change to the vacuum level. A line also depends on its structure: bonds 0.02 Å shorter moved one molecule's Hf 4f by 0.22 eV.", "substrate": {"about": "Its own lines are of a hole on one atom near the clean slab's middle, which is only 6 Å under its outermost atoms, moved by their initial-state shifts to the mean of that element's atoms there.", "binding_energy_eV": {"Al 2p3/2": {"r²SCAN": 79.81, "HSE06": 79.76, "PBEsol": 79.46}, "O 1s": {"r²SCAN": 536.52, "HSE06": 536.49, "PBEsol": 536.51}}, "electronic_permittivity_in_the_slab's_middle_in_r²SCAN": 3.1, "change_of_the_vacuum_level_from_the_clean_face's_in_r²SCAN_eV": -1.28}, "lines": [{"line": "N 1s", "atom": "N1", "which_is": "N in pyridine, bonded to 2 C, and to Al of the surface", "atoms_like_it_with_itself": 1, "bond_lengths_ang": {"C": [1.34, 1.35], "surface Al": [2.01]}, "height_over_the_clean_face's_outermost_heavy_atom_ang": 0.1, "binding_energy_eV": {"r²SCAN": 406.24, "HSE06": 406.34, "PBEsol": 406.22}, "shifts": [{"from": "free pyridine's N bonded to 2 C", "eV": {"r²SCAN": 1.66, "HSE06": 1.73, "PBEsol": 1.54}, "initial-state_part_in_r²SCAN_eV": 2.77, "final-state_part_in_r²SCAN_eV": -1.11}], "in_r²SCAN": {"bader_charge_without_and_with_the_hole_e": [-1.49, -1.29], "species'_gain_of_bader_electrons_with_the_hole": 0.14, "correction_for_the_hole's_images_already_included_eV": 2.74}}, {"line": "C 1s", "atom": "C2", "which_is": "C in pyridine, bonded to H, N and C", "atoms_like_it_with_itself": 2, "bond_lengths_ang": {"H": [1.08], "N": [1.34], "C": [1.38]}, "height_over_the_clean_face's_outermost_heavy_atom_ang": 0.7, "binding_energy_eV": {"r²SCAN": 292.11, "HSE06": 292.24, "PBEsol": 292.02}, "shifts": [{"from": "free pyridine's C bonded to H, N and C", "eV": {"r²SCAN": 0.78, "HSE06": 0.85, "PBEsol": 0.63}, "initial-state_part_in_r²SCAN_eV": 1.84, "final-state_part_in_r²SCAN_eV": -1.06}], "in_r²SCAN": {"bader_charge_without_and_with_the_hole_e": [0.44, -0.7], "species'_gain_of_bader_electrons_with_the_hole": 0.13, "correction_for_the_hole's_images_already_included_eV": 2.76}}, {"line": "C 1s", "atom": "C3", "which_is": "C in pyridine, bonded to H and 2 C", "atoms_like_it_with_itself": 3, "bond_lengths_ang": {"H": [1.08], "C": [1.38, 1.39]}, "height_over_the_clean_face's_outermost_heavy_atom_ang": 1.9, "binding_energy_eV": {"r²SCAN": 291.41, "HSE06": 291.49, "PBEsol": 291.38}, "shifts": [{"from": "free pyridine's C bonded to H and 2 C (the one at 290.70 eV in r²SCAN, 1.39 and 1.39 Å from its heavy neighbours)", "eV": {"r²SCAN": 0.71, "HSE06": 0.75, "PBEsol": 0.57}, "initial-state_part_in_r²SCAN_eV": 1.6, "final-state_part_in_r²SCAN_eV": -0.89}], "in_r²SCAN": {"bader_charge_without_and_with_the_hole_e": [0.01, -1.24], "species'_gain_of_bader_electrons_with_the_hole": 0.11, "range_of_the_like_atoms'_initial-state_shifts_from_this_one_eV": [-0.04, 0.31], "correction_for_the_hole's_images_already_included_eV": 2.82}}, {"line": "Al 2p3/2", "atom": "Al4", "which_is": "surface Al bonded to 4 O, and to N of the species", "atoms_like_it_with_itself": 1, "bond_lengths_ang": {"O": [1.75, 1.75, 1.96, 1.96], "species N": [2.01]}, "height_over_the_clean_face's_outermost_heavy_atom_ang": -1.6, "binding_energy_eV": {"r²SCAN": 80.17, "HSE06": 80.17, "PBEsol": 79.86}, "shifts": [{"from": "the substrate's own line", "eV": {"r²SCAN": 0.36, "HSE06": 0.41, "PBEsol": 0.41}, "initial-state_part_in_r²SCAN_eV": 0.15, "final-state_part_in_r²SCAN_eV": 0.21}], "in_r²SCAN": {"bader_charge_without_and_with_the_hole_e": [2.49, 2.94], "correction_for_the_hole's_images_already_included_eV": 2.49}}, {"line": "O 1s", "atom": "O5", "which_is": "surface O bonded to 3 Al", "atoms_like_it_with_itself": 1, "bond_lengths_ang": {"Al": [1.77, 1.83, 1.91]}, "hydrogen_bonds": ["accepted from O, 1.53 Å from the H"], "height_over_the_clean_face's_outermost_heavy_atom_ang": -2.4, "binding_energy_eV": {"r²SCAN": 536.46, "HSE06": 536.43, "PBEsol": 536.48}, "shifts": [{"from": "the substrate's own line", "eV": {"r²SCAN": -0.06, "HSE06": -0.06, "PBEsol": -0.03}, "initial-state_part_in_r²SCAN_eV": -0.23, "final-state_part_in_r²SCAN_eV": 0.17}], "in_r²SCAN": {"bader_charge_without_and_with_the_hole_e": [-1.63, -0.93], "correction_for_the_hole's_images_already_included_eV": 2.41}}, {"line": "O 1s", "atom": "O6", "which_is": "surface O bonded to 2 H and Al", "atoms_like_it_with_itself": 1, "bond_lengths_ang": {"H": [0.97, 1.02], "Al": [1.96]}, "hydrogen_bonds": ["donated to O, 1.53 Å from the H"], "height_over_the_clean_face's_outermost_heavy_atom_ang": -0.3, "binding_energy_eV": {"r²SCAN": 539.35, "HSE06": 539.36, "PBEsol": 539.17}, "shifts": [{"from": "the substrate's own line", "eV": {"r²SCAN": 2.83, "HSE06": 2.87, "PBEsol": 2.66}, "initial-state_part_in_r²SCAN_eV": 1.77, "final-state_part_in_r²SCAN_eV": 1.06}], "in_r²SCAN": {"bader_charge_without_and_with_the_hole_e": [-1.35, null], "correction_for_the_hole's_images_already_included_eV": 2.57}}], "agreement_of_the_functionals": {"shifts_whose_sign_they_agree_on": 5, "shifts_whose_sign_they_disagree_on": 0, "other_shifts_within_0.1_eV_of_zero_in_one_or_more": 1, "their_mean_span": "0.15 eV, or 14% of the shifts' mean size"}, "clean_face's_top_atoms'_binding_energies_in_r²SCAN_eV": ["O bonded to H and Al, 0.0 Å deep: 537.04", "Al bonded to 4 O, 1.7 Å deep: 79.44", "O bonded to H and 3 Al, 2.2 Å deep: 539.09", "Al bonded to 6 O, 3.3 Å deep: 79.55", "O bonded to 3 Al, 2.4 Å deep: 536.26"], "structure": {"about": "In Å, with z along the outward normal. The atoms with lines are numbered, and the rest of the species and the slab's nearest atoms follow.", "cell_ang": [[12.576, 0.0, 0.0], [-6.288, 10.891, 0.0], [0.0, 0.0, 26.0]], "atoms": ["N1 0.00 0.00 0.00", "C2 0.37 -1.16 0.57", "C3 -0.22 -1.62 1.73", "Al4 0.85 0.66 -1.70", "O5 3.00 2.60 -2.50", "O6 1.95 1.65 -0.42", "C -1.24 -0.87 2.31", "C -1.63 0.32 1.71", "C -0.98 0.73 0.56", "H -1.74 -1.22 3.20", "H -2.44 0.92 2.09", "H -1.26 1.64 0.06", "H 1.13 -1.75 0.07", "H 0.10 -2.56 2.14", "H 2.63 1.16 0.04", "H 2.44 2.21 -1.13", "O 0.38 2.14 -2.49", "O 2.22 -0.08 -2.50", "Al 4.30 3.66 -1.91", "Al 3.35 1.04 -3.37", "Al 1.54 3.13 -3.62", "O -0.56 -0.48 -2.48", "H -1.17 -0.60 -1.73", "O 1.70 -3.94 -0.14", "O -3.65 2.25 -0.13", "O 1.95 1.56 -4.65", "O 1.32 4.64 -2.51", "O 4.42 2.02 -4.68", "O 1.33 -2.52 -2.55", "O 2.69 4.28 -4.68", "O 4.93 0.60 -2.56", "O -2.28 1.50 -2.53", "H 3.35 -2.20 -1.61", "O 5.81 3.05 -2.56", "O 4.03 5.27 -2.56", "O 4.38 3.81 -0.19", "H 2.33 -4.47 0.36", "H -2.05 4.05 -1.61"]}, "run_times": ["the ground state of a slab in VASP, in PBEsol and then r²SCAN and then HSE06, with its answer to a field (193 atoms): 1,843 s on 16 vCPUs (Intel Xeon).", "a core hole of a slab in VASP, in PBEsol and then r²SCAN and then HSE06, 6 runs (193 atoms): 1,226 to 2,047 s each on 16 vCPUs (AMD EPYC)."]}